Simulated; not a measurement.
{"formula": "YPdZn", "space_group": "Cmcm", "property": "electric field gradients and quadrupole couplings", "method": {"name": "r²SCAN", "program": "our DFT code", "known_error": "In our tests on 74 crystals, 83 quadrupole couplings of various elements lay typically 10% from the measured ones, and within 25% four times in five, though small ones can be far off."}, "notes": ["The gradients are for atoms at rest. Vzz is the tensor's principal value of largest size. A coupling is the size of eQVzz/h, for the isotope's tabulated quadrupole moment Q (Stone, IAEA, INDC(NDS)-0833, 2021).", "The gradient at Pd is what is left of large parts that cancel. In our repeats of gradients over 0.3 × 10²¹ V/m² that passed our other checks, our DFT code's and VASP's sizes differed by over a quarter at 3 of 36 sites of Pd and 12 of 55 of Pt."], "caution": "Some of these results are doubtful; see the notes after them.", "values": {"sites": {"Y": {"Vzz_1e21_V_per_m2": -2.52, "asymmetry": 0.83}, "Pd": {"Vzz_1e21_V_per_m2": 5.43, "asymmetry": 0.48, "isotope": "105Pd", "quadrupole_coupling_size_MHz": 86.7, "highest_NQR_line_MHz": 25.0}, "Zn": {"Vzz_1e21_V_per_m2": 5.13, "asymmetry": 0.78, "Vzz_axis": "at 90° to its shortest bond (to Pd)", "isotope": "67Zn", "quadrupole_coupling_size_MHz": 15.1, "highest_NQR_line_MHz": 4.15}}}, "structure": {"cell": {"a": 4.334, "b": 9.831, "c": 5.464}, "sites": [["Y", "4c", 0, 0.294, 0.25], ["Pd", "4c", 0, 0.5875, 0.25], ["Zn", "4a", 0, 0, 0]], "relaxed_in": "r²SCAN", "starting_structure": "a guess, made by putting other elements into another crystal's structure, and relaxing or resizing it with learned potentials"}, "ground_state": {"method": "r²SCAN", "program": "our DFT code", "energy_above_hull_meV_per_atom": 20, "magnetic_order": "none"}, "notes_on_the_results": {"notes": ["At Y and Pd, a coarser mesh of k-points may change the gradient by up to a quarter, or by 0.04 × 10²¹ V/m² where it is small.", "Where the asymmetry is near 1, Vzz's sign and axis say little.", "The remaining notes are on the crystal's structure and ground state.", "The crystal lies 20 meV per atom above another structure of this formula, one from the Materials Project in space group Pnma."]}, "run_times": {"this_property": ["Our DFT code, r²SCAN single point with electric field gradients (6 atoms, 3,600 k-points): 15 s on 16 vCPUs (Intel Xeon).", "Our DFT code, r²SCAN single point with electric field gradients (6 atoms, 1,620 k-points): 29 s on 4 vCPUs (Intel Xeon).", "Together these used 5.9 vCPU-minutes."]}}